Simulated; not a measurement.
{"formula": "Ta2NbC3", "space_group": "Immm", "property": "orbital make-up of the electronic states", "method": {"name": "r²SCAN, with Löwdin's projections of the states", "program": "our DFT code", "known_error": "In our tests on 61 crystals, our DFT code and VASP agreed within 0.05 eV on a centre and 1 point on a share nine times in ten, but another choice of orbitals often changes a share by 10 to 60% of itself, and typically moves a centre by 0.1 eV, or by 0.3 for an early metal's d and 0.7 for a metal's p."}, "notes": ["Our DFT code projects the states on free atoms' orbitals, made orthogonal by Löwdin's method, and our own script averages over energy, so counts and shares are approximate.", "A shell's centre is the mean energy of the middle 80% of its filled states, over all its element's atoms, and its marks are the means around their 10% and 90% points. Its count includes its share of the bonds, so a formally empty shell has one too.", "Energies are from the Fermi level, and states are counted down to −17 eV. A shell may have gaps between its marks, so its centre is a mean and needn't be a level. Weight in a distant band can pull a mark far out, and the centre too.", "Densities of states are of both spins, and are converged to about 5%, except beside narrow peaks and in dips. Those at the Fermi level are averaged over about 0.1 eV, so beside a steep edge they take in its tail.", "The rest of the states lies in shells that aren't named, such as most elements' outer s, or in no orbital, as between the atoms. Most metals' empty p shells aren't projected on, so their neighbours' counts and shares take in part of that weight.", "These states are calculated without spin–orbit coupling, which would split Ta 5d."], "values": {"filled_shells": {"Ta 5d": {"electrons_per_atom": 3.7, "centre_eV": null, "lower_mark_eV": null, "upper_mark_eV": -1.2}, "Nb 4d": {"electrons_per_atom": 3.9, "centre_eV": null, "lower_mark_eV": null, "upper_mark_eV": -0.8}, "C 2p": {"electrons_per_atom": 3.4, "centre_eV": -4.85, "lower_mark_eV": -7.0, "upper_mark_eV": -2.0}}, "states_at_the_fermi_level_per_eV_per_atom": 0.31, "mean_states_per_eV_per_atom_in_ranges_from_the_fermi_level": {"−1.5 to 0 eV": 0.27, "−0.3 to 0 eV": 0.3, "0 to 0.3 eV": 0.33, "0 to 1.5 eV": 0.41}, "shares_at_the_fermi_level_percent": {"Ta 5d": 42, "Nb 4d": 30, "C 2p": 23, "the rest": 5}, "states_at_the_fermi_level_per_eV_per_atom_of_its_element": {"Ta 5d": 0.38, "Nb 4d": 0.56, "C 2p": 0.14}}, "structure": {"cell": {"a": 3.159, "b": 4.468, "c": 9.486}, "sites": [["Ta", "4i", 0, 0, 0.3349], ["Nb", "2a", 0, 0, 0], ["C", "2d", 0.5, 0, 0.5], ["C", "4j", 0.5, 0, 0.1697]], "relaxed_in": "r²SCAN", "starting_structure": "a calculated one from the Alexandria database"}, "ground_state": {"method": "r²SCAN", "program": "our DFT code", "energy_above_hull_meV_per_atom": 13, "magnetic_order": "none"}, "notes_on_the_results": {"notes": ["Part of Ta 5d lies far down, among the s bands, which pull its lower mark down to −11.2 eV, and can pull its centre too, which comes out at −5.17 eV, so neither is given as a value.", "Part of Nb 4d lies far down, among the s bands, which pull its lower mark down to −10.6 eV, and can pull its centre too, which comes out at −4.73 eV, so neither is given as a value.", "Within 1.5 eV of the Fermi level the density of states, per eV and atom and averaged over about 0.1 eV, is highest (0.52) at +1.40 eV. Within 1.5 eV of the Fermi level it is lowest (0.21) at the lower end of that range."]}, "run_times": {"this_property": ["Our DFT code, r²SCAN single point with density of states (6 atoms, 12×12×12 k-mesh, 22×22×22 k-mesh for the density of states): 18 s on 16 vCPUs (AMD EPYC)."]}}